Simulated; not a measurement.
{"formula": "RhAsS", "space_group": "Pca2_1", "property": "spin–orbit splittings at the band edges", "method": {"name": "r²SCAN with spin–orbit coupling", "program": "dft", "known_error": "In our tests on 11 semiconductors with no atom heavier than tellurium, r²SCAN's split-off energies were typically 5% under the measured ones (in Carrier and Wei, arXiv:cond-mat/0403409), while its gaps are usually too narrow, and its spin splittings have had only one test against measurement (Sakano et al., arXiv:1205.3005)."}, "notes": ["The bands, and so the gap, were made self-consistent with spin–orbit coupling, with no atom moved.", "Coordinates of k are in the reciprocal axes of the conventional cell.", "The remaining notes are on the crystal's structure and ground state.", "The gap in r²SCAN is typically 20 to 30% too narrow, by our tests."], "values": {"r²SCAN_gap_without_the_coupling_eV": 1.36, "r²SCAN_gap_with_the_coupling_eV": 1.34, "valence_top_at": "near k = (0.41, 0.39, 0)", "conduction_bottom_at": "near k = (0.42, 0.5, 0.41)", "valence_spin_splitting_meV": 7, "conduction_spin_splitting_meV": 29}, "measured": ["Measured on RhAsS (phase not stated): band gap 1.2 eV."], "structure": {"cell": {"a": 5.808, "b": 5.818, "c": 5.8}, "sites": [["Rh", "4a", 0.0002, 0.2468, 0], ["As", "4a", 0.1145, 0.634, 0.1146], ["S", "4a", 0.1133, 0.1366, 0.3875]], "relaxed_in": "r²SCAN", "starting_structure": "a calculated one from the Open Quantum Materials Database"}, "ground_state": {"method": "r²SCAN", "program": "dft", "energy_above_hull_meV_per_atom": 0, "magnetic_order": "none"}, "notes_on_the_results": {"notes": ["Without the coupling, neither edge is a threefold level that lies clear of the other bands, so no split-off energy is given.", "Spins at the valence edge: the band's two branches lie 6.8 meV apart. The edge lies 0.152 Å⁻¹ from the zone-boundary point k = (0.5, 0.5, 0), where time reversal makes them meet, and 96 meV higher than the band there. That is more than the splitting, so the edge has been moved by something else, and no Rashba coefficient describes it. Close to that point the band's branches part by 2αk, with α of 0.56 eV Å along [1 0 0] and next to nothing across it, which doesn't count as the edge's.", "Spins at the conduction edge: the band's two branches lie 29 meV apart. The edge lies 0.128 Å⁻¹ from the zone-boundary point k = (0.5, 0.5, 0.5), where time reversal makes them meet, and 151 meV lower than the band there. That is more than the splitting, so the edge has been moved by something else, and no Rashba coefficient describes it."]}, "run_times": {"this_property": ["r²SCAN+SOC single point with band energies (12 atoms, 54 k-points, with a search for the band edges): 8.7 min on 16 vCPUs (Intel Xeon)."]}}